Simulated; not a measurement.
{"formula": "Rh12GaB6", "space_group": "Im-3", "property": "orbital make-up of the electronic states", "method": {"name": "r²SCAN, with Löwdin's projections of the states", "program": "our DFT code", "known_error": "In our tests on 61 crystals, our DFT code and VASP agreed within 0.05 eV on a centre and 1 point on a share nine times in ten, but another choice of orbitals often changes a share by 10 to 60% of itself, and typically moves a centre by 0.1 eV, or by 0.3 for an early metal's d and 0.7 for a metal's p."}, "notes": ["Our DFT code projects the states on free atoms' orbitals, made orthogonal by Löwdin's method, and our own script averages over energy, so counts and shares are approximate.", "A shell's centre is the mean energy of the middle 80% of its filled states, over all its element's atoms, and its marks are the means around their 10% and 90% points. Its count includes its share of the bonds, so a formally empty shell has one too.", "Energies are from the Fermi level, and states are counted down to −12 eV, or −17 for Ga 4s, Ga 4p and B 2p. A shell may have gaps between its marks, so its centre is a mean and needn't be a level. Weight in a distant band can pull a mark far out, and the centre too.", "Densities of states are of both spins, and are converged to about 5%, except beside narrow peaks and in dips. Those at the Fermi level are averaged over about 0.1 eV, so beside a steep edge they take in its tail.", "The rest of the states lies in shells that aren't named, such as most elements' outer s, or in no orbital, as between the atoms. Most metals' empty p shells aren't projected on, so their neighbours' counts and shares take in part of that weight."], "caution": "The crystal's structure or ground state is in some doubt; see the notes after the results.", "values": {"filled_shells": {"Rh 4d": {"electrons_per_atom": 8.2, "centre_eV": -3.06, "lower_mark_eV": -6.1, "upper_mark_eV": -0.6}, "Ga 4s": {"electrons_per_atom": 1.1, "centre_eV": -7.67, "lower_mark_eV": -8.8, "upper_mark_eV": -3.6}, "Ga 4p": {"electrons_per_atom": 2.2, "centre_eV": -3.97, "lower_mark_eV": -6.4, "upper_mark_eV": -2.4}, "B 2p": {"electrons_per_atom": 2.3, "centre_eV": -5.52, "lower_mark_eV": -8.8, "upper_mark_eV": -2.5}}, "states_at_the_fermi_level_per_eV_per_atom": 0.66, "mean_states_per_eV_per_atom_in_ranges_from_the_fermi_level": {"−1.5 to 0 eV": 0.86, "−0.3 to 0 eV": 0.88, "0 to 0.3 eV": 0.65, "0 to 1.5 eV": 0.44}, "shares_at_the_fermi_level_percent": {"Rh 4d": 91, "B 2p": 4, "Ga 4p": 1, "Ga 4s": 1, "the rest": 4}, "states_at_the_fermi_level_per_eV_per_atom_of_its_element": {"Rh 4d": 0.94, "Ga 4s": 0.086, "Ga 4p": 0.089, "B 2p": 0.08}}, "structure": {"cell": {"a": 7.58}, "sites": [["Rh", "24g", 0, 0.1823, 0.3079], ["Ga", "2a", 0, 0, 0], ["B", "12e", 0.1199, 0, 0.5]], "relaxed_in": "r²SCAN", "starting_structure": "a calculated one from the Alexandria database"}, "ground_state": {"method": "r²SCAN", "program": "our DFT code", "energy_above_hull_meV_per_atom": 33, "magnetic_order": "ferromagnetic", "kind_of_order_is_decided_in_this_method": false}, "notes_on_the_results": {"notes": ["Within 1.5 eV of the Fermi level the density of states, per eV and atom and averaged over about 0.1 eV, is highest (1.00) at −0.55 eV. Within 1.5 eV of the Fermi level it is lowest (0.29) at the upper end of that range.", "The remaining notes are on the crystal's structure and ground state.", "The magnetic order is undecided, since the lowest states are too close to rank with confidence. DFT often gives a metal weak moments that the real one lacks, so this one's may not be real."]}, "run_times": {"this_property": ["Our DFT code, r²SCAN single point with density of states (19 atoms, 7×7×7 k-mesh, 12×12×12 k-mesh for the density of states, spin-polarised): 32 s on 16 vCPUs (AMD EPYC)."]}}